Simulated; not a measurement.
{"formula": "Ca2RhGa7", "space_group": "P-4m2", "property": "optical response and colour of a metal", "method": {"name": "r²SCAN", "program": "dft", "known_error": "In our tests on 21 metals, its reflectance near 633 nm missed the measured one by 4 percentage points in the median, but by 19 to 28 in copper, TiN and AuAl₂, and in an earlier test by 38 in VN."}, "notes": ["The spectrum is that of independent particles, without local fields or spin–orbit coupling. The free electrons' damping isn't calculated, but taken as 0.1 eV. The transitions between bands are smeared by 0.1 eV, and their lifetimes, which would smooth peaks and dips, are left out.", "A reflectance is a flat surface's at normal incidence, and the colour is that of its mirror reflection in daylight. They and ε are means over polarisations. The film is free-standing and has that mean ε, and the sunlight is AM1.5G. The sphere is far smaller than the wavelength, and a value for a range is a mean over photon energy.", "The lowest plasmon is taken as the first energy at which ε₁ rises through zero with an ε₂ under 2, or under 5 if that zero is sharp. The strongest peak of energy loss can lie far higher. Over 8 eV ε₁ often grazes zero, so the plasmon can be many eV wide, and another zero could have counted. Its energy hasn't been tested against measurement."], "structure": {"cell": {"a": 4.155, "c": 10.969}, "sites": [["Ca", "2g", 0, 0.5, 0.2419], ["Rh", "1a", 0, 0, 0], ["Ga", "1b", 0.5, 0.5, 0], ["Ga", "1c", 0.5, 0.5, 0.5], ["Ga", "1d", 0, 0, 0.5], ["Ga", "2g", 0, 0.5, 0.6414], ["Ga", "2g", 0, 0.5, 0.8688]], "relaxed_in": "r²SCAN", "starting_structure": "a calculated one from the Alexandria database"}, "values": {"unscreened_plasma_energy_of_free_electrons_eV": 4.77, "least_unscreened_plasma_energy_over_polarisations_eV": 3.03, "polarisation_of_plasmon_and_onset": "across c", "lowest_plasmon_eV": 13.88, "interband_onset_eV": null, "reflectance_percent": {"450 nm": 61, "550 nm": 58, "633 nm": 61, "650 nm": 60}, "permittivity_at_633_nm": {"ε1": 0.73, "ε2": 34}, "interband_ε2": {"0.5 eV": 60, "0.75 eV": 36, "1 eV": 24, "1.25 eV": 22, "1.5 eV": 17, "2 eV": 32, "3 eV": 14, "5 eV": 6.9}, "colour_CIELAB": {"L*": 82, "a*": 1, "b*": -1, "C*": 1}, "sunlight_absorbed_by_an_opaque_piece_percent": 39, "daylight_through_a_10_nm_film_percent": 16, "width_of_hyperbolic_range_eV": 0.0, "absorption_of_a_small_sphere_in_water_um2_per_um3": {"400 to 700 nm": 12, "700 to 1350 nm": 5.8}, "mean_interband_ε2_from_800_to_2500_nm": 29}, "ground_state": {"method": "r²SCAN", "program": "dft", "energy_above_hull_meV_per_atom": 72, "magnetic_order": "none"}, "notes_on_the_results": {"notes": ["The free electrons' plasma energy is 4.77 eV (5.4 across c and 3.0 along c). The plasmon is given for light polarised across c, where the crystal conducts best. That polarisation's ε₁ first rises through zero at 1.50 eV, but with an ε₂ of 12 that is too damped to count as a plasmon. The lowest zero that is sharp, or has little loss, is the plasmon at 13.88 eV.", "Up to 8 eV, the mean ε₂ of the transitions between bands has a local peak of 34 at 2.0 eV. For light polarised across c, the ε₂ of the transitions between bands is already over 1 at 0.3 eV, the lowest energy that is looked at, so no onset is given. A clear window, in which it stays under 1 just above the plasmon, is looked for only where the plasmon lies under 5 eV.", "At 633 nm, by axis, ε is −0.26 + 38i across c and 2.7 + 27i along c. Depending on the polarisation, it reflects 63% across c and 57% along c, a contrast of 7 points by the unrounded values.", "Between 0.5 and 5 eV, a small sphere of it in water absorbs with its most prominent peak at 1.47 eV, where its cross-section for each volume is 10 μm² per μm³ and ε is −1.9 + 12i for the polarisation that absorbs most. By 5 eV that cross-section has risen further, to 76. The sphere's plasmon needs ε₁ near −3.5 and a small ε₂.", "From 0.83 eV to 1.50 eV, ε₁ is negative for one polarisation and positive for another, and that is the widest of several such stretches. But to count as hyperbolic it has to be larger in size than ε₂ in both, and no such range is 0.05 eV wide. Within that stretch it comes nearest at 1.08 eV, where ε is −20 + 23i across c and 14 + 29i along c."]}, "run_times": {"this_property": ["r²SCAN single point with independent-particle optics (10 atoms, 324 k-points, 162-point k-mesh for the optics, 137 bands, k·p interpolation between the k-points): 93 s on 4 vCPUs (AMD EPYC)."]}}